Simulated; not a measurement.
{"formula": "NaAlGeSe3", "space_group": "P2_1/m", "property": "relaxed structure and formation energy", "method": {"name": "r²SCAN+rVV10", "program": "dft", "known_error": "On layered crystals in our tests, it missed measured formation enthalpies by 0.08 eV per atom and volumes by 1.9% on average. Its competing phases and elements may have used any of our builds. Put on one zero, their energies agreed within 0.13 meV per atom in nine of ten, but about one magnetic run in fifty ended in another state."}, "notes": ["A learned potential took the relaxation's first steps, and DFT finished it. No distortion of lower symmetry was looked for, except any that an order of spins or orbitals brings, so the crystal may be unstable against one.", "The hull is built from a list of measured and predicted phases of these elements, in the same method. Most of those were relaxed by a learned potential and then loosely by DFT, which in a few left the potential's cell as it was.", "A label such as Se1 counts that element's sites, in the structure's order.", "The formation energy is relative to bcc Na, fcc Al, diamond Ge and trigonal Se.", "Our list of phases has no other structure of this formula, so none was compared.", "The gap in r²SCAN+rVV10 is typically 20 to 30% too narrow, by our tests."], "values": {"formation_energy_eV_per_atom": -0.852, "energy_above_hull_meV_per_atom": 36, "cohesive_energy_eV_per_atom": 3.69, "band_gap_eV": 1.31, "gap_is_direct": false, "least_direct_gap_eV": 1.5, "density_g_per_cm3": 4.34, "volume_Å3_per_atom": 22.91, "magnetic_order": "none", "dimensions_of_bonding": 2, "is_polar": false, "nearest_neighbours_Å": {"Ge–Se": 2.5, "Al–Se": 2.56, "Na–Se": 2.9}, "neighbours": {"Na": "6 Se at 2.90 to 3.10 Å [NaSe₆ octahedron, angles 75 to 107°]", "Al": "6 Se (1 at 2.56 and 5 at 2.58 Å) [AlSe₆ octahedron, angles 87 to 93°]", "Ge": "3 Se (1 at 2.50 and 2 at 2.54 Å) and 2 Ge at 2.94 Å [GeSe₃, with angles of 91 and 95°]", "Se1": "3 Al (1 at 2.56 and 2 at 2.58 Å) and 3 Na (2 at 2.96 and 1 at 3.10 Å)", "Se2": "1 Ge at 2.50 Å, 2 Al at 2.58 Å and 2 Na at 2.90 Å", "Se3": "2 Ge at 2.54 Å, 1 Al at 2.58 Å and 1 Na at 2.94 Å"}, "shortest_distances_of_other_pairs_Å": {"Na–Al": 3.43, "Al–Ge": 3.62, "Al–Al": 3.68, "Na–Na": 3.75}, "lowest_mixture_of_other_formulas": [{"formula": "NaAlSe2", "space_group": "C2/c", "share_of_atoms": 0.667, "formation_energy_eV_per_atom": -1.211, "structure_is_from": "the Materials Project"}, {"formula": "GeSe", "space_group": "R-3m", "share_of_atoms": 0.333, "formation_energy_eV_per_atom": -0.242, "structure_is_from": "Alexandria"}], "energy_above_that_mixture_meV_per_atom": 36}, "structure": {"cell": {"a": 6.931, "b": 3.749, "c": 10.81, "beta": 101.77}, "sites": [["Na", "2e", 0.0431, 0.25, 0.1624], ["Al", "2e", 0.5448, 0.25, 0.1497], ["Ge", "2e", 0.381, 0.25, 0.5579], ["Se", "2e", 0.2773, 0.25, 0.9472], ["Se", "2e", 0.6377, 0.25, 0.7567], ["Se", "2e", 0.8045, 0.25, 0.3585]], "relaxed_in": "r²SCAN+rVV10", "before_relaxation": {"source": "a calculated one from the Open Quantum Materials Database", "space_group": "P2_1/m", "cell": {"a": 7.176, "b": 3.794, "c": 11.003, "beta": 102.99}, "sites": [["Na", "2e", 0.0375, 0.25, 0.1702], ["Al", "2e", 0.5403, 0.25, 0.1478], ["Ge", "2e", 0.3905, 0.25, 0.5612], ["Se", "2e", 0.2828, 0.25, 0.9434], ["Se", "2e", 0.6412, 0.25, 0.7628], ["Se", "2e", 0.791, 0.25, 0.3579]]}}, "notes_on_the_results": {"notes": ["Through its 6 Se, Na shares faces with 2 Al, edges with 4 Na, and corners with 8 Al and 4 Ge. Through its 6 Se, Al shares faces with 2 Na, edges with 4 Al and 2 Ge, and corners with 8 Na. Through its 3 Se, Ge shares edges with 2 Al, and corners with 4 Na and 2 Ge (Ge–Se–Ge 95°).", "The strongest bonds, judged by their lengths, form layers, and the shortest contact between those is Ge–Ge at 2.94 Å.", "The GeSe in the mixture lies 29 meV per atom below a measured form, which is in space group Pnma (COD 1528768).", "No moments survive from a start with parallel spins.", "The band gap is indirect, from a point near k = (0.02, 0.09, 0.19) to a point near k = (0.35, 0, −0.55). The least direct gap lies at a point near k = (0.25, 0, 0.36). Here k is in the reciprocal axes of the conventional cell."]}, "run_times": {"relaxation_and_ground_state": ["The learned potential PET-MAD, first guess at the structure, which DFT may not use (12 atoms): 11 s on 4 vCPUs (AMD EPYC).", "r²SCAN+rVV10 single point (12 atoms, 36 k-points, spin-polarised): 12 s on 4 vCPUs (AMD EPYC).", "r²SCAN+rVV10 relaxation, 2 runs (12 atoms): 12 s (36 k-points, 8 steps) and 20 s (150 k-points, 4 steps) on 16 vCPUs (Intel Xeon).", "r²SCAN+rVV10 single point with band energies, 3 runs (12 atoms, 36 k-points): from 7 s (bands at 48 k-points) to 12 s (bands at 85 k-points) on 16 vCPUs (Intel Xeon), summing to 28 s.", "r²SCAN+rVV10 single point with band energies (12 atoms, 36 k-points, bands at 10 k-points): 16 s on 4 vCPUs (Intel Xeon).", "Together these used 19 vCPU-minutes."]}}